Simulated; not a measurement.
{"formula": "IrAs2", "space_group": "P2_1/c", "property": "Seebeck coefficient against doping and temperature", "of": {"carriers": "electrons"}, "method": {"name": "Boltzmann equation at a constant relaxation time, on HSE06's bands with spin–orbit coupling, as our own script fitted them to its levels and r²SCAN's", "program": "The DFT code and BoltzTraP2 26.3.1", "known_error": "In our tests on 16 doped crystals with gaps under 1 eV in r²SCAN, it missed 66 measured coefficients by 20 μV/K in the median, and nine in ten by under 70."}, "notes": ["BoltzTraP2 interpolated the bands from 604 k-points that symmetry leaves distinct, and misses further points near the edges by about 1 meV.", "Each mass is that of one parabolic band with as many electrons and the same conductivity or Seebeck coefficient.", "The values without an axis are for grains of all orientations side by side. In so low a symmetry the axes are the conductivity's principal ones, which are found anew at each doping and temperature.", "While one sign of carrier conducts, the coefficient depends on how the relaxation time changes with energy, and not on its length. The second set of values has scattering in proportion to the density of states, which in doped crystals missed measurements by more, nearly always falling short, and sometimes had the wrong sign.", "Doping only moves the Fermi level in the static crystal's bands, which is crude at 10²¹ per cm³. Phonon drag and polarons are left out, and whether the crystal can be so doped or so heated isn't calculated."], "caution": "Some of these results are doubtful; see the notes after them.", "values": {"net_doping_per_cm3": [1e+18, 1e+19, 1e+20, 1e+21], "seebeck_coefficient_microvolt_per_K": {"300 K": [-560, -363, -182, -87], "600 K": [-691, -493, -303, -151], "900 K": [-734, -566, -371, -192]}, "seebeck_coefficient_with_scattering_by_density_of_states_microvolt_per_K": {"300 K": [-496, -300, -122, -25], "600 K": [-595, -397, -207, -75], "900 K": [-626, -470, -278, -126]}, "seebeck_coefficient_by_axis_microvolt_per_K": {"best conducting": {"300 K": [-560, -363, -182, -84], "600 K": [-686, -488, -297, -146], "900 K": [-736, -558, -363, -184]}, "second": {"300 K": [-548, -351, -170, -76], "600 K": [-673, -476, -286, -145], "900 K": [-720, -556, -362, -206]}, "third": {"300 K": [-583, -387, -207, -106], "600 K": [-727, -529, -337, -169], "900 K": [-748, -591, -395, -192]}}, "conductivity_over_relaxation_time_1e18_per_ohm_m_s": {"300 K": [0.021, 0.21, 2.0, 19], "600 K": [0.02, 0.2, 1.9, 19], "900 K": [0.019, 0.19, 1.9, 18]}, "conductivity_over_relaxation_time_by_axis_1e18_per_ohm_m_s": {"best conducting": {"300 K": [0.031, 0.31, 3.1, 28], "600 K": [0.029, 0.29, 2.9, 27], "900 K": [0.027, 0.27, 2.7, 25]}, "second": {"300 K": [0.021, 0.21, 2.0, 15], "600 K": [0.018, 0.17, 1.7, 15], "900 K": [0.016, 0.16, 1.6, 15]}, "third": {"300 K": [0.01, 0.1, 1.1, 14], "600 K": [0.012, 0.12, 1.3, 15], "900 K": [0.014, 0.14, 1.4, 14]}}, "undoped_seebeck_coefficient_microvolt_per_K": {"600 K": 645, "900 K": 408}, "undoped_seebeck_coefficient_with_scattering_by_density_of_states_microvolt_per_K": {"600 K": 801, "900 K": 499}, "undoped_seebeck_coefficient_by_axis_microvolt_per_K": {"best conducting": {"600 K": 679, "900 K": 424}, "second": {"600 K": 699, "900 K": 477}, "third": {"600 K": 515, "900 K": 300}}, "undoped_conductivity_over_relaxation_time_1e18_per_ohm_m_s": {"600 K": 3.7e-05, "900 K": 0.0053}, "undoped_conductivity_over_relaxation_time_by_axis_1e18_per_ohm_m_s": {"best conducting": {"600 K": 4.8e-05, "900 K": 0.0065}, "second": {"600 K": 3.6e-05, "900 K": 0.005}, "third": {"600 K": 2.7e-05, "900 K": 0.0042}}, "undoped_carriers_of_each_sign_per_cm3": {"600 K": 490000000000000.0, "900 K": 7.7e+16}, "fermi_level_above_the_conduction_band_bottom_eV": {"300 K": [-0.1, -0.04, 0.03, 0.17], "600 K": [-0.27, -0.15, -0.02, 0.15], "900 K": [-0.46, -0.28, -0.1, 0.11]}, "conductivity_mass_in_electron_masses": {"300 K": [1.4, 1.4, 1.4, 1.5], "600 K": [1.4, 1.4, 1.4, 1.5], "900 K": [1.5, 1.5, 1.5, 1.6]}, "seebeck_mass_in_electron_masses": {"300 K": [1.7, 1.7, 1.8, 3.1], "600 K": [2.3, 2.3, 2.4, 3.1], "900 K": [2.7, 2.7, 2.8, 3.0]}, "highest_power_factor_over_relaxation_time_1e10_W_per_m_K2_s": {"300 K": 15, "600 K": 43, "900 K": 67}, "doping_at_that_power_factor_per_cm3": {"300 K": 1e+21, "600 K": 1e+21, "900 K": 1e+21}, "seebeck_coefficient_at_that_power_factor_microvolt_per_K": {"300 K": -87, "600 K": -151, "900 K": -192}, "with_a_coefficient_of_at_least_100_microvolt_per_K": {"highest_power_factor_over_relaxation_time_1e10_W_per_m_K2_s": {"300 K": 12}, "doping_at_that_power_factor_per_cm3": {"300 K": 6e+20}, "seebeck_coefficient_at_that_power_factor_microvolt_per_K": {"300 K": -101}}, "gap_of_these_bands_eV": 1.28}, "structure": {"cell": {"a": 6.09, "b": 6.097, "c": 6.189, "beta": 112.89}, "sites": [["Ir", "4e", 0.2275, 0.0004, 0.2085], ["As", "4e", 0.1616, 0.1291, 0.8161], ["As", "4e", 0.3456, 0.6256, 0.1265]], "relaxed_in": "r²SCAN", "starting_structure": "a measured one from the Crystallography Open Database"}, "ground_state": {"method": "r²SCAN", "program": "dft", "energy_above_hull_meV_per_atom": 0, "magnetic_order": "none"}, "notes_on_the_results": {"notes": ["The bands are r²SCAN's, corrected by a fit to HSE06's own levels at 40 k-points. Near the edges the fit misses a point that is left out of it by about 7 meV, on average.", "The bands have a gap of 1.28 eV, against a gap of 0.87 eV in r²SCAN with spin–orbit coupling.", "Within 0.3 eV of their bottom, the conduction bands have minima at Γ (one valley), at a point near k = (0.21, 0.4, 0.22) (4 valleys, 0.15 eV higher), at a point near k = (0.24, 0.5, 0.31) (2 valleys, 0.22 eV higher) and at the zone-boundary point k = (0.5, 0.5, −0.5) (one valley, 0.23 eV higher). Here k is in the reciprocal axes of the conventional cell. Valleys with a barrier of under 15 meV between them count as one.", "The undoped crystal's own electrons and holes change the coefficient by 10 μV/K or more up to 10¹⁸ per cm³ at 900 K, and the second set's often at heavier doping and lower temperature too. Those values hang on the gap, and on giving electrons and holes the same relaxation time.", "The undoped values hang on the gap, and the coefficient above all on the assumption that electrons and holes have the same relaxation time. At 600 and 900 K they hold only for a perfect crystal, since a real one's defects can outnumber so few carriers. At 600 K the coefficient can be tens of μV/K off, since the sums count no state over 18 kT from the Fermi level. At 300 K the gap is too wide for the sums to give them.", "The highest power factor is sought among the dopings of 10¹⁷ to 10²¹ per cm³ that give the coefficient the carriers' own sign, and leave the Fermi level within 0.5 eV of the gap. At 300, 600 and 900 K it is still rising at one of those limits. At 300 K its coefficient is under 100 μV/K in size, so the carriers' own conduction of heat would leave a poor thermoelectric.", "The remaining notes are on the crystal's structure and ground state.", "At its size, the gap in r²SCAN is typically 20 to 40% too narrow, by our tests, and can be under half the real one."]}, "run_times": {"this_property": ["r²SCAN+SOC single point with band energies, 13 runs (12 atoms, 96 k-points): from 19 s (bands at 33 k-points) to 61 s (bands at 74 k-points) on 16 vCPUs (AMD EPYC), summing to 7.7 min.", "Gaussian-process model of a hybrid's correction to the bands, 3 runs: 1 to 2 s each on 4 vCPUs (AMD EPYC), summing to 5 s.", "HSE06+SOC single point with band energies, 4 runs (12 atoms, 3×3×3 k-mesh, light settings): from 92 s (bands at 6 k-points) to 1.9 min (bands at 9 k-points) on 32 vCPUs (AMD EPYC), summing to 6.8 min.", "BoltzTraP2, band interpolation and Boltzmann transport (12 atoms, 9 bands, 604 irreducible k-points): 23 s on 4 vCPUs (AMD EPYC).", "BoltzTraP2, band interpolation and search for valleys (12 atoms, 9 bands, 604 irreducible k-points): 19 s on 4 vCPUs (AMD EPYC).", "Together these used 5.8 vCPU-hours."]}}